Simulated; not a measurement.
{"material": "amorphous Lu₁O₁.₂₉N₀.₁₄ on 4H-SiC", "family": "amorphous insulators on GaN and silicon carbide", "design": {"channel": "4H-SiC", "host": "Lu", "guest": null, "share": 0.5, "nitrogen": 0.1}, "what": "one cell of amorphous Lu₁O₁.₂₉N₀.₁₄", "formula": "Lu42N6O54", "method": "Quenched from the melt with the learned potential PET-MAD, which also gave the vibrations, and relaxed with its cell in r²SCAN (our DFT code). The gap with vibrations is from one snapshot, so its difference from the gap at rest is noisy. A gap is at Γ. It passes over one filled level for every 20 anions, and up to as many empty ones that are spread over fewer than ten atoms. The optical permittivity is from r²SCAN in VASP.", "check_against_measurements": {"summary": "Barriers for holes were compared with 18 photoemission values from three groups, mostly of simple oxides on GaN. A change of insulator within one group's values was 0.63 eV off, against 1.03 eV for predicting no change, but among the metal oxides alone it was hardly better than predicting no change. Barriers for electrons failed the same check (1.6 eV off, no better than no change), and oxynitrides, the interface's own dipole and the other properties are unchecked.", "properties": {"barrier for holes": {"bar": "missed, with an error in a change of 0.63 eV, where 0.5 was allowed and predicting no change gives 1.03", "least_change_taken_as_resolved": "0.65 eV"}}, "failed": {"barrier for electrons": "an error in a change of 1.63 eV, against a bar of 0.50 and 1.60 for predicting no change"}}, "known_limit": "Against 12 measured cases on GaN and SiC, ten of this method's conduction edges were within about 0.8 eV, as often high as low. MgO's was about 3 eV too low, and that of an oxide of Al and Ti 1.5 eV too high. So a change in the barrier for electrons between insulators was no better than predicting none.", "caveats": ["By our own rule, a cell is partly crystallised if its cations' strongest Bragg peak is over half a perfect crystal's. Glassy ones have 0.15 to 0.4 of it, and some lie between.", "The hybrid's gaps of these glasses can miss those of real films by about 2 eV either way. Silica's is 9.9 eV against a measured 8.9 (Afanas'ev and Stesmans, 2000), and MgO's barriers on GaN are 2.3 eV for holes and 0.1 for electrons, against a measured 1.2 and 2.8 (Supardan and colleagues, 2019)."], "quench_ps": 14.4, "partly_crystallised": false, "density_g_cm3": 9.544, "optical_permittivity_zz": 4.036, "gap_ev": {"r2scan": 2.384, "hse06": 3.249, "dielectric_dependent_pbe0": 3.953, "dielectric_dependent_pbe0_with_vibrations": 3.695}, "cations": {"Lu": {"anions_around": 5.976, "median_bond_angstrom": 2.23}}, "largest_force_left_ev_angstrom": 0.027, "structure_from_learned_potential": {"lattice_angstrom": [[11.274, 0.0, 0.0], [0.0, 11.274, 0.0], [0.0, 0.0, 11.274]], "sites_fractional": [["O", 0.2957, 0.9325, 0.0394], ["Lu", 0.6578, 0.4196, 0.7977], ["Lu", 0.4065, 0.0353, 0.4572], ["Lu", 0.9181, 0.0679, 0.0531], ["O", 0.0036, 0.5705, 0.5405], ["O", 0.7925, 0.9353, 0.1436], ["Lu", 0.0493, 0.4673, 0.3552], ["Lu", 0.8997, 0.2239, 0.3042], ["Lu", 0.6342, 0.714, 0.7597], ["Lu", 0.008, 0.9239, 0.7998], ["O", 0.0265, 0.1159, 0.1992], ["O", 0.4709, 0.9163, 0.5936], ["Lu", 0.8685, 0.71, 0.5838], ["Lu", 0.8194, 0.3331, 0.0462], ["O", 0.7603, 0.1128, 0.3933], ["O", 0.2063, 0.6957, 0.6196], ["O", 0.9792, 0.7422, 0.7641], ["O", 0.5389, 0.924, 0.1007], ["Lu", 0.6323, 0.5723, 0.0473], ["O", 0.697, 0.4322, 0.1619], ["Lu", 0.3776, 0.0714, 0.1426], ["Lu", 0.5704, 0.0267, 0.7132], ["O", 0.726, 0.8415, 0.6249], ["O", 0.4643, 0.3645, 0.8042], ["N", 0.96, 0.3166, 0.6984], ["Lu", 0.3065, 0.2928, 0.3966], ["O", 0.9644, 0.2283, 0.9476], ["Lu", 0.8787, 0.6354, 0.8918], ["O", 0.4832, 0.4104, 0.0426], ["Lu", 0.0855, 0.1964, 0.5961], ["N", 0.4654, 0.6645, 0.0968], ["O", 0.5469, 0.8708, 0.8411], ["Lu", 0.8857, 0.7775, 0.2127], ["N", 0.261, 0.147, 0.2729], ["O", 0.4262, 0.1073, 0.8215], ["O", 0.2194, 0.4787, 0.7663], ["O", 0.834, 0.9977, 0.8857], ["Lu", 0.5831, 0.7844, 0.4935], ["O", 0.6859, 0.3748, 0.6205], ["Lu", 0.2449, 0.0605, 0.8827], ["N", 0.4768, 0.669, 0.369], ["Lu", 0.1302, 0.7627, 0.4445], ["Lu", 0.8394, 0.1747, 0.7839], ["O", 0.9702, 0.7286, 0.0505], ["Lu", 0.8551, 0.0074, 0.5296], ["O", 0.2014, 0.5953, 0.3899], ["Lu", 0.6527, 0.0588, 0.2409], ["O", 0.192, 0.209, 0.7673], ["O", 0.7192, 0.6795, 0.1999], ["Lu", 0.3669, 0.2528, 0.6837], ["O", 0.5366, 0.1679, 0.1205], ["N", 0.6918, 0.2495, 0.889], ["Lu", 0.5084, 0.2394, 0.9465], ["O", 0.2088, 0.6647, 0.1005], ["O", 0.272, 0.1571, 0.5336], ["O", 0.195, 0.4344, 0.2053], ["O", 0.8807, 0.3841, 0.4151], ["O", 0.2478, 0.9098, 0.4411], ["O", 0.9975, 0.118, 0.4443], ["Lu", 0.5165, 0.5148, 0.4762], ["O", 0.952, 0.6102, 0.2736], ["O", 0.373, 0.4051, 0.5544], ["O", 0.6362, 0.395, 0.3868], ["O", 0.9554, 0.8445, 0.4825], ["O", 0.2852, 0.1888, 0.0224], ["Lu", 0.3925, 0.5108, 0.9028], ["Lu", 0.0765, 0.3489, 0.8393], ["Lu", 0.7704, 0.5201, 0.3152], ["Lu", 0.6919, 0.9097, 0.979], ["O", 0.729, 0.6334, 0.4711], ["O", 0.3288, 0.6961, 0.8497], ["Lu", 0.5454, 0.3354, 0.2234], ["Lu", 0.1261, 0.0272, 0.3407], ["O", 0.5007, 0.6732, 0.6295], ["Lu", 0.0569, 0.5484, 0.1086], ["O", 0.7858, 0.5884, 0.7218], ["Lu", 0.1496, 0.6537, 0.8023], ["O", 0.5647, 0.9241, 0.3564], ["O", 0.7254, 0.7346, 0.9394], ["Lu", 0.1353, 0.8351, 0.0848], ["Lu", 0.211, 0.5085, 0.5708], ["O", 0.7302, 0.1062, 0.6397], ["Lu", 0.3473, 0.802, 0.6814], ["N", 0.9715, 0.3712, 0.1787], ["O", 0.7791, 0.4873, 0.9435], ["O", 0.7865, 0.1782, 0.1564], ["O", 0.0696, 0.8582, 0.257], ["O", 0.2041, 0.9018, 0.7746], ["O", 0.0696, 0.9796, 0.969], ["Lu", 0.4209, 0.8044, 0.9803], ["O", 0.972, 0.0549, 0.6763], ["O", 0.5599, 0.575, 0.8634], ["O", 0.0421, 0.5288, 0.9175], ["Lu", 0.1491, 0.2568, 0.1456], ["Lu", 0.6455, 0.2313, 0.499], ["Lu", 0.5556, 0.7705, 0.2289], ["O", 0.5004, 0.1544, 0.5916], ["O", 0.512, 0.1768, 0.3535], ["Lu", 0.8638, 0.4408, 0.5948], ["O", 0.4135, 0.4278, 0.3159], ["O", 0.1416, 0.3525, 0.477], ["Lu", 0.3357, 0.5838, 0.24]]}, "structure_after_r2scan": {"lattice_angstrom": [[11.266, -0.028, 0.116], [-0.028, 11.223, 0.051], [0.116, 0.051, 11.418]], "sites_fractional": [["O", 0.297, 0.9316, 0.0403], ["Lu", 0.6577, 0.4204, 0.7966], ["Lu", 0.4071, 0.0365, 0.4584], ["Lu", 0.9206, 0.0669, 0.0535], ["O", 0.0024, 0.5718, 0.5377], ["O", 0.7932, 0.9348, 0.1425], ["Lu", 0.0493, 0.4669, 0.3517], ["Lu", 0.9002, 0.2222, 0.3032], ["Lu", 0.6352, 0.7165, 0.7594], ["Lu", 0.0099, 0.9229, 0.8012], ["O", 0.0277, 0.1132, 0.1985], ["O", 0.4704, 0.9185, 0.5939], ["Lu", 0.868, 0.7109, 0.5809], ["Lu", 0.8201, 0.3328, 0.0469], ["O", 0.7597, 0.1105, 0.3939], ["O", 0.2064, 0.6964, 0.6191], ["O", 0.9814, 0.7419, 0.7623], ["O", 0.5391, 0.9276, 0.102], ["Lu", 0.6324, 0.5711, 0.0481], ["O", 0.698, 0.4326, 0.1642], ["Lu", 0.3777, 0.0694, 0.1447], ["Lu", 0.5693, 0.0279, 0.7122], ["O", 0.7275, 0.8437, 0.6229], ["O", 0.4617, 0.3662, 0.8076], ["N", 0.9609, 0.3143, 0.6978], ["Lu", 0.3023, 0.2941, 0.3981], ["O", 0.9605, 0.2273, 0.9457], ["Lu", 0.8785, 0.6347, 0.8896], ["O", 0.4833, 0.4115, 0.0451], ["Lu", 0.0865, 0.1929, 0.5962], ["N", 0.4664, 0.6667, 0.0983], ["O", 0.552, 0.8741, 0.8427], ["Lu", 0.8864, 0.7767, 0.211], ["N", 0.2612, 0.1488, 0.2748], ["O", 0.4272, 0.1084, 0.822], ["O", 0.2141, 0.4788, 0.7626], ["O", 0.8371, 0.9971, 0.888], ["Lu", 0.5842, 0.7849, 0.4919], ["O", 0.6879, 0.3744, 0.6212], ["Lu", 0.2471, 0.0595, 0.8852], ["N", 0.4752, 0.671, 0.3704], ["Lu", 0.1321, 0.763, 0.4451], ["Lu", 0.837, 0.1725, 0.7863], ["O", 0.9697, 0.7282, 0.0489], ["Lu", 0.8547, 0.0066, 0.531], ["O", 0.2005, 0.596, 0.3884], ["Lu", 0.6517, 0.059, 0.2407], ["O", 0.1912, 0.207, 0.7692], ["O", 0.7193, 0.6794, 0.1989], ["Lu", 0.3669, 0.2556, 0.6851], ["O", 0.5356, 0.17, 0.1224], ["N", 0.6905, 0.2501, 0.889], ["Lu", 0.5067, 0.2389, 0.9483], ["O", 0.2101, 0.6603, 0.0912], ["O", 0.2729, 0.1589, 0.5367], ["O", 0.1963, 0.4351, 0.2065], ["O", 0.8787, 0.3832, 0.4137], ["O", 0.2483, 0.9128, 0.4388], ["O", 0.998, 0.1189, 0.4445], ["Lu", 0.5092, 0.5157, 0.4753], ["O", 0.9504, 0.6086, 0.2709], ["O", 0.3663, 0.4067, 0.5553], ["O", 0.6321, 0.3977, 0.3887], ["O", 0.9576, 0.8463, 0.4796], ["O", 0.2883, 0.1868, 0.0243], ["Lu", 0.3933, 0.5121, 0.9078], ["Lu", 0.0739, 0.3471, 0.837], ["Lu", 0.7684, 0.5216, 0.3164], ["Lu", 0.6936, 0.9083, 0.98], ["O", 0.7317, 0.6418, 0.4658], ["O", 0.3319, 0.6957, 0.849], ["Lu", 0.5439, 0.3362, 0.2248], ["Lu", 0.1242, 0.0253, 0.3396], ["O", 0.5026, 0.6753, 0.6311], ["Lu", 0.0547, 0.5455, 0.1056], ["O", 0.786, 0.5892, 0.7205], ["Lu", 0.1516, 0.6534, 0.8054], ["O", 0.5632, 0.9242, 0.3564], ["O", 0.7254, 0.7332, 0.9391], ["Lu", 0.1363, 0.8321, 0.0836], ["Lu", 0.202, 0.5086, 0.5714], ["O", 0.7313, 0.1078, 0.6408], ["Lu", 0.3481, 0.7993, 0.681], ["N", 0.9735, 0.3689, 0.176], ["O", 0.778, 0.4854, 0.9424], ["O", 0.7873, 0.1776, 0.158], ["O", 0.0744, 0.8542, 0.2554], ["O", 0.2065, 0.8999, 0.7789], ["O", 0.0718, 0.9789, 0.9689], ["Lu", 0.4223, 0.8042, 0.9807], ["O", 0.9726, 0.0506, 0.6748], ["O", 0.56, 0.5766, 0.8653], ["O", 0.0403, 0.5271, 0.9177], ["Lu", 0.1529, 0.2563, 0.147], ["Lu", 0.6468, 0.2329, 0.498], ["Lu", 0.5558, 0.771, 0.2288], ["O", 0.5003, 0.1576, 0.5923], ["O", 0.5141, 0.1769, 0.3547], ["Lu", 0.8665, 0.4375, 0.5932], ["O", 0.4116, 0.4293, 0.3174], ["O", 0.1363, 0.352, 0.4767], ["Lu", 0.3341, 0.5835, 0.2393]]}, "run_times": ["r²SCAN and HSE06 on the channel's crystal in our DFT code (8 atoms): 8 s on 16 vCPUs (Intel Xeon).", "melt, quench and vibrations of the glass with PET-MAD, 6 runs (102 atoms): 1,807 to 3,813 s each on 4 vCPUs (AMD EPYC).", "r²SCAN relaxation of the glass in our DFT code, 6 runs (102 atoms): 217 to 695 s each on 16 vCPUs (AMD EPYC).", "levels of the glass in our DFT code, once with HSE06 and twice with dielectric-dependent PBE0, 6 runs (102 atoms): 584 to 1,230 s each on 16 vCPUs (AMD EPYC, Intel Xeon).", "melt and quench of the insulator on the channel with PET-MAD, 10 runs (274 atoms): 590 to 1,756 s each on 16 vCPUs (AMD EPYC, Intel Xeon).", "r²SCAN relaxation of the stack in our DFT code, 10 runs (370 atoms): 278 to 887 s each on 16 vCPUs (AMD EPYC, Intel Xeon)."]}